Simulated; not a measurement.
{"step": "Si3H8* → SiH3SiH2SiH2* + H*", "covered_by": "Si*, 3 in the cell, or 2.6 a nm²", "face": "NiSi(111)", "about": "Part of a network of reactions for the thermal atomic layer deposition of NiSi on itself. The slab was cut from the crystal at rev-vdW-DF2's lattice (a = 5.156, b = 3.364, c = 5.600 Å), and is 8.2 Å thick, with its lowest 57% of atoms held and Ni and Si outermost. In rev-vdW-DF2 it had the lowest surface energy, by only 1 to 3%, of 39 endings of 9 low-index faces that aren't polar, each in its smallest cell, at chemical potentials midway between those of the film's equilibria with its two neighbouring solids. In rev-vdW-DF2's tests of this slab with Cl, CO and an adatom, a finer k-mesh than the energies' moved an energy of adsorption by up to 0.01 eV (0.8%), a wider cell (where the site was the same) by 0.009 eV (0.7%), and more held layers by 0.03 eV (2.3%), where the percentages are of those energies' mean size.", "method": "Plane-wave PAW DFT in our DFT code. rev-vdW-DF2 made the structures and vibrations, from starts that learned potentials proposed, and r²SCAN+rVV10, optB88-vdW and RPBE are single points on those structures. optB88-vdW is close kin to rev-vdW-DF2, so their agreement shows little. RPBE has no dispersion, so it binds large fragments too weakly, to the slab and to each other. A star marks what is adsorbed. Energies are electronic, with no zero-point energy unless they say so. PET-MAD ran with D3 dispersion. The slab is Ni42Si48, with its lowest 51 atoms held, in a cell of 1.16 nm² by 27.5 Å, with a dipole correction. Its k-mesh is 2×2 shifted for structures and 3×3 shifted for energies, which are extrapolated from a Gaussian smearing of 0.2 eV. Each energy had a search for lower electronic states. rev-vdW-DF2's also tested for a magnet, and the other methods have spin only where it found one. In a bond or a structure the slab's atoms are marked (s) and the layer's (l), and z is from the slab's highest atom under the layer alone. Atoms count as bonded within 1.22 times the sum of their covalent radii plus 0.1 Å, and hollows of different stacking aren't told apart. Wavenumbers are with the slab held still, so by the reduced mass the stretch of a bond to one of its atoms is too low, by up to about half where that atom is much the lighter. The layer is held still too, so the stretch of a heavy atom's bond to one of its light atoms can be several times too low. The layer serves as the surface. Its atoms stay near their places in the lowest arrangement found in which all touch the slab, and none of the slab's moves by over about 1.8 Å. Each energy is taken against that layer alone. Whatever the equation names is added to the whole layer. Whether such a layer would form, or last at a process's temperature, isn't tested here. Each reactant and product is at its lowest found, in a cell of its own with the whole layer. But Si3H8* was sought by landing the free molecule, so a lower form may lie behind a barrier. A path may pass through such a form, and the values still count from the given one.", "the_layer_alone_in_rev-vdW-DF2": {"copies_by_their_bonds": {"Si to 2 Ni and 3 Si": 3}}, "search": "The learned potential PET-MAD began 18 scans and 40 guesses with the bonds half made, and refined the lowest. DFT tried 3 of its lowest paths, and a lower one may exist. Moves between sites are taken to be faster than the step.", "known_errors": ["Against 15 barriers of small molecules on Ru, Rh, Ir and NiAl, derived from measurements (three are those of functionals that match molecular beams, one of them RPBE), the mean absolute error was 0.41 eV (46% of the mean size) in rev-vdW-DF2, 0.50 (55%) in r²SCAN+rVV10, 0.35 (39%) in optB88-vdW and 0.16 (18%) in RPBE. On average rev-vdW-DF2 put the 7 from the gas 0.56 eV (77%) too low, the 5 splittings on the surface 0.29 eV (31%) too low and the 3 recombinations 0.28 eV (22%) too high. In rev-vdW-DF2, 29 differences between them of over 0.2 eV (0.87 on average) were 58% off, and 86% had the right sign. So rev-vdW-DF2 missed our pass mark (0.2 eV and 25%, with differences under 50% off and 85% right in sign). RPBE met it. Trends between faces are barely tested. No measured case had a halogen, a precursor or a large ligand, or was on Mo or a silicide.", "That check is of clean faces. Among spectators only two values were checked, water's binding among O on Ru and CO's barrier to burning among O on Rh (with 0.44 of a layer, against the measured 0.5), and the mean absolute error was 0.18 eV (20% of the mean size) in rev-vdW-DF2, 0.33 (37%) in r²SCAN+rVV10, 0.18 (21%) in optB88-vdW and 0.27 (30%) in RPBE. These are too few for a pass.", "A lower arrangement may exist. A fragment that is no step's reactant has seldom had such a start.", "Of 161 random states and tops on covered faces, a search twice as long from another seed found one lower by over 0.1 eV for 29 (18%), by 1.12 eV at most, and only a higher one for 25. It found one for 1 of the 2 that had none.", "In 14 random cases with no spin in the narrower cells, VASP's r²SCAN+rVV10 gave the saddles' heights over their two ends within 0.008 eV of this program's on average (1.0% of their mean size), and 0.04 eV at worst."], "outcome": "The top is a saddle that was converged on DFT's forces, with a negative curvature along its mode. DFT relaxations from its two sides gave the structures before and after it. Those could stop at 0.05 eV/Å, so either may be a shelf and no true minimum.", "top_above_the_reactants_eV": {"covered": {"r²SCAN+rVV10": 0.41, "optB88-vdW": 0.55, "RPBE": 0.81}, "clean": {"rev-vdW-DF2": -0.02, "r²SCAN+rVV10": -0.21, "optB88-vdW": 0.15, "RPBE": 0.1}}, "top_above_the_free_molecule_eV": {"covered": {"r²SCAN+rVV10": -0.08, "RPBE": 1.09, "signs": "differ, but only by RPBE's"}, "clean": {"rev-vdW-DF2": -0.62, "r²SCAN+rVV10": -0.84, "optB88-vdW": -0.52, "RPBE": 0.38}}, "top_above_the_products_eV": {"covered": {"r²SCAN+rVV10": 1.38, "optB88-vdW": 1.31, "RPBE": 1.61}, "clean": {"rev-vdW-DF2": 1.2, "r²SCAN+rVV10": 1.26, "optB88-vdW": 1.29, "RPBE": 1.23}}, "reaction_energy_eV": {"covered": {"rev-vdW-DF2": -0.79, "r²SCAN+rVV10": -0.97, "optB88-vdW": -0.76, "RPBE": -0.8, "range": "0.21 eV, 25% of their mean size (0.21 eV without RPBE)", "signs": "agree"}, "clean": {"r²SCAN+rVV10": -1.47, "optB88-vdW": -1.14, "RPBE": -1.12}}, "rise_of_the_top_from_the_clean_face_eV": {"r²SCAN+rVV10": 0.76, "optB88-vdW": 0.44, "RPBE": 0.71, "signs": "agree"}, "rates": {"about": "By transition-state theory, at kT/h over the highest in free energy of the top and the two sides, with no tunnelling, diffusion or count of equivalent paths. Where two fragments meet, a constant is per site, and is to be multiplied by both coverages. The adsorbate's atoms vibrate harmonically on a rigid slab, with imaginary modes and those under 50 cm⁻¹ raised to that, which understates the entropy of what is loosely bound. They leave out the layer's own vibrations and the entropy of its arrangements.", "°C": [200, 300, 400], "forward": {"rev-vdW-DF2_zero_point_change_to_the_top_eV": -0.1, "rev-vdW-DF2_prefactor_over_the_top_at_300_°C_per_s": "1.9e+11", "log10_rate_constant_per_s": {"rev-vdW-DF2": [7.7, 8.4, 8.8], "r²SCAN+rVV10": [7.9, 8.5, 8.9], "optB88-vdW": [6.5, 7.3, 7.9], "RPBE": [3.7, 5.1, 6.0], "range": [4.2, 3.4, 2.9], "range_without_RPBE": [1.4, 1.2, 1.0]}}, "backward": {"rev-vdW-DF2_zero_point_change_to_the_top_eV": -0.1, "rev-vdW-DF2_prefactor_over_the_top_at_300_°C_per_s": "1.2e+12", "log10_rate_constant_per_s": {"rev-vdW-DF2": [0.1, 2.2, 3.7], "r²SCAN+rVV10": [-1.6, 0.8, 2.5], "optB88-vdW": [-0.8, 1.4, 3.1], "RPBE": [-4.1, -1.2, 0.8], "range": [4.2, 3.4, 2.9], "range_without_RPBE": [1.7, 1.4, 1.2]}}, "from_the_gas": {"about": "Of an ideal gas that is trapped at every collision, and then either leaves or takes this step, on 15 sites a nm².", "collisions_per_site_and_s_at_10_Pa": [8400.0, 7600.0, 7000.0], "log10_chance_per_collision": {"rev-vdW-DF2": [-3.6, -3.7, -3.8], "r²SCAN+rVV10": [-3.7, -3.9, -3.9], "optB88-vdW": [-3.6, -3.8, -3.8], "RPBE": [-16.1, -14.1, -12.6], "range": [12.5, 10.4, 8.8], "range_without_RPBE": [0.1, 0.2, 0.1]}}}, "in_rev-vdW-DF2": {"apart": {"Si3H8*": "no bond to the slab", "H*": "H to 1 Si", "SiH3SiH2SiH2*": "Si to 1 Si"}, "along_the_path": {"before": {"eV_against_the_top_on_the_structures_mesh": -0.45, "parting_Si1–H4_Å": 1.5, "bonded": "no bond to the slab"}, "top": {"eV_against_the_top_on_the_structures_mesh": 0.0, "parting_Si1–H4_Å": 1.71, "bonded": "Si to 1 Si; H to 1 Si"}, "after": {"eV_against_the_top_on_the_structures_mesh": -0.81, "parting_Si1–H4_Å": 3.06, "bonded": "Si to 1 Si; H to 1 Si"}}, "at_the_top": {"bonds_to_the_slab_Å": {"Si1–Si(s)": [2.73], "H4–Si(l)": [1.75]}, "own_bonds_Å": {"Si1–H2": 1.5, "Si1–H3": 1.51, "Si1–H4": 1.71, "Si1–Si5": 2.36, "Si5–H6": 1.54, "Si5–H7": 1.51, "Si5–Si8": 2.36, "Si8–H9": 1.5, "Si8–H10": 1.49, "Si8–H11": 1.49}, "bader_charge_e": -0.25, "bader_charges_e": {"Si1": 1.58, "Si5": 1.1, "Si8": 2.0}, "work_function_eV": {"the_layer_alone": 4.85, "with_it": 4.64}, "wavenumbers_cm-1": "247i 52 53 79 118 122 133 146 319 369 403 410 438 454 517 527 560 619 633 727 829 880 898 903 909 1211 1805 2031 2077 2118 2134 2148 2154", "structure_Å": "Si1 0.00 0.00 2.41; H2 -0.83 1.24 2.58; H3 -0.28 -0.86 3.62; H4 -0.95 -1.14 1.56; Si5 2.31 0.34 2.81; H6 2.96 1.01 1.59; H7 2.58 1.28 3.94; Si8 3.31 -1.74 3.27; H9 3.25 -1.92 4.76; H10 2.57 -2.86 2.62; H11 4.74 -1.78 2.84; Si(s) 0.73 0.11 -0.22; Si(l) -1.47 -2.43 0.49"}}, "notes": ["Si3H8* is taken as it lands from the gas, with no full bond from its Si to the slab. A form with one may be much lower, and may be the one in which it lands on another face.", "The two faces' tops are bound in unlike ways, so their difference includes a change of path.", "Where a top lies below the reactants or the products, the barrier is only the rise to the higher of those.", "In RPBE the reactant lies above the free molecule at this structure, so barriers and rates from that state mean little there."], "doubts": ["Some of these results are doubtful; see the notes after them."], "notes_on_the_results": {"doubts": ["In rev-vdW-DF2 3 of 5 starts of Si3H8* on the clean face didn't stay as they were. The lowest of those became SiH3SiH2SiH2* + H*, 0.87 eV below the given state, which may be short-lived."]}, "run_times": ["a search for a fragment's layers with the learned potential PET-MAD (111 atoms): 1,681 s on 16 vCPUs (AMD EPYC).", "anneals by molecular dynamics, and relaxations with a learned potential, and not DFT (93 atoms): 109 s on one shared H100.", "relaxations with a learned potential, and not DFT (93 atoms): 1 s on one shared H100.", "rev-vdW-DF2 relaxation of a slab in our DFT code, 2 runs (93 atoms): 56 to 58 s each on 16 vCPUs (AMD EPYC).", "rev-vdW-DF2 single point on a slab in our DFT code, with a search for lower electronic states, 4 runs (93 to 104 atoms): 30 to 508 s each on 16 vCPUs (AMD EPYC, Intel Xeon).", "a search for a fragment's poses with the learned potential PET-MAD (104 atoms): 778 s on 16 vCPUs (AMD EPYC).", "a search for a step's saddles with the learned potential PET-MAD (104 atoms): 1,245 s on 16 vCPUs (AMD EPYC).", "rev-vdW-DF2 search for a saddle and its ends in our DFT code, with the learned potential PET-MAD choosing the steps (104 atoms): 7,892 s on 16 vCPUs (Intel Xeon).", "r²SCAN+rVV10 single point on a slab in our DFT code, with a search for lower electronic states, 2 runs (93 to 104 atoms): 217 to 434 s each on 16 vCPUs (Intel Xeon).", "optB88-vdW single point on a slab in our DFT code, with a search for lower electronic states, 2 runs (93 to 104 atoms): 59 to 84 s each on 16 vCPUs (AMD EPYC).", "RPBE single point on a slab in our DFT code, with a search for lower electronic states, 2 runs (93 to 104 atoms): 44 to 69 s each on 16 vCPUs (AMD EPYC, Intel Xeon).", "rev-vdW-DF2 force constants of an adsorbate by finite differences in our DFT code, 2 runs (104 atoms): 573 to 696 s each on 16 vCPUs (Intel Xeon)."]}